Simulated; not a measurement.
{"formula": "La3Co2Ga3", "space_group": "C2/m", "property": "surface energy and work function", "of": {"face": "(2 0 -1)", "terminations": ["La, with LaGa at 1.12 Å beneath it as cut", "LaGa, with Co at 0.49 Å beneath it as cut"]}, "method": {"name": "r²SCAN on a slab", "program": "dft", "known_error": "In our r²SCAN tests, work functions were 0.2 eV too low on average and up to 0.7 (37 faces of 16 crystals), and five elements' mean surface energies within 21% of measurement; compounds' are untested."}, "notes": ["The slab has no spin, so any moment that Co would take up at the face is left out.", "The surface stress is rough: in our test on one face of a metal, it went from 0.8 to 1.9 N/m with the mesh and the thickness.", "The slab's two sides differ, so its energy and stress are their means, and any pair of numbers is in the order of the terminations.", "The slab is bare and stoichiometric. A learned potential (PET-OMat) chose its cut and starting positions, from which r²SCAN relaxed it, with its middle held. A reconstruction may have been missed, and no other thickness was tried.", "The remaining notes are on the crystal's structure and ground state.", "r²SCAN puts the magnetic metals Cr, Fe and Co too low in energy beside many of their compounds, so one that has been made can seem unstable, most of all where that element is among its competing phases."], "values": {"mean_surface_energy_J_per_m2": 0.98, "work_function_eV": [2.34, 3.17], "mean_tensile_surface_stress_averaged_over_directions_N_per_m": 0.6, "outer_atoms_move_out_from_slab_middle_A": [{"La": -0.16}, {"La": -0.08, "Ga": -0.06}]}, "structure": {"cell": {"a": 16.261, "b": 4.374, "c": 4.996, "beta": 100.14}, "sites": [["La", "2a", 0, 0, 0], ["La", "4i", 0.1623, 0, 0.5678], ["Co", "4i", 0.2098, 0, 0.0677], ["Ga", "2d", 0, 0.5, 0.5], ["Ga", "4i", 0.3521, 0, 0.9514]], "relaxed_in": "r²SCAN", "starting_structure": "a calculated one from the Open Quantum Materials Database", "slab": {"atoms": 24, "thickness_A": 13.7, "surface_cell": {"a": 4.37, "b": 9.03, "gamma": 76.0}}}, "ground_state": {"method": "r²SCAN", "program": "dft", "energy_above_hull_meV_per_atom": 60, "magnetic_order": "none"}, "notes_on_the_results": {"notes": ["The cut breaks 20.9 La–Ga (3.23 to 3.37 Å), 10.4 La–La (3.52 to 3.75 Å) and 7.8 La–Co (2.74 to 3.37 Å) bonds per nm², for the two new faces together.", "Another cut of this face gives 0.95 J/m²."]}, "run_times": {"this_property": ["The learned potential PET-OMat, first guess at the structure, which DFT may not use (8 atoms): 12 s on 4 vCPUs (AMD EPYC).", "The learned potential PET-OMat, screening and relaxations of candidate slabs, 3 runs (at most 112 atoms): from 49 s (1 face) to 4.3 min (15 faces) on 16 vCPUs (AMD EPYC), summing to 6.1 min.", "r²SCAN relaxation in a fixed cell (16 atoms, 72 k-points, cell with vacuum, 6 steps): 2.1 min on 4 vCPUs (AMD EPYC 9R45).", "r²SCAN relaxation in a fixed cell, 4 runs (cell with vacuum): from 70 s (24 atoms, 45 k-points, 7 steps) to 2.1 min (48 atoms, 20 k-points, 6 steps) on 16 vCPUs (AMD EPYC), summing to 6.0 min.", "r²SCAN single point, 2 runs: 1.7 min (8 atoms, 1,287 k-points) and 3.7 min (16 atoms, 143 k-points, cell with vacuum) on 4 vCPUs.", "r²SCAN single point, 8 runs: from 28 s (8 atoms, 1,274 k-points) to 2.6 min (48 atoms, 49 k-points, cell with vacuum) on 16 vCPUs, summing to 9.4 min.", "Together these used 6.3 vCPU-hours.", "These runs were for 5 cuts of its faces together."]}}